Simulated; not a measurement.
{"formula": "C11H10Cl2N2O4", "space_group": "P-1", "property": "Bader charges", "method": {"name": "r²SCAN+rVV10, with Bader's analysis of the density", "program": "our DFT code", "known_error": "In our tests on over 100 crystals, our DFT code's and VASP's mean charges of an element differed by 0.01 e in the median, and by about 0.3 e at most, in perchlorates, where our DFT code's match a calculation with all the electrons."}, "notes": ["Sites are numbered by element in the order of the structure's list, and are given only where an element's atoms differ by 0.05 e or more.", "A Bader charge is not an oxidation state: in a salt it's usually smaller, and in an alloy it also counts how the atoms share the space.", "Our own script averages the atoms' charges, and gives any maximum of the density on a bond between two like atoms of a non-metal or metalloid to those atoms.", "The remaining notes are on the crystal's structure and ground state.", "In a crystal of molecules, the gap in r²SCAN+rVV10 was typically 35 to 45% narrower than by G₀W₀ in our tests."], "values": {"mean_charges_e": {"C": 0.42, "H": 0.23, "O": -1.24, "N": -0.76, "Cl": -0.23}, "charges_of_unlike_sites_e": {"C1": 1.66, "C2": 0.01, "C3": 0.44, "C4": 0.65, "C5": 0.04, "C6": 0.04, "C7": 0.05, "C8": 1.6, "C9": 0.04, "C10": 0.06, "C11": 0.05, "H1": 0.06, "H2": 0.66, "H3": 0.5, "H4": 0.09, "H5": 0.07, "H6": 0.04, "H7": 0.11, "H8": 0.04, "H9": 0.09, "H10": 0.66, "N1": -0.81, "N2": -0.71}, "mean_basin_volumes_Å3": {"C": 8.6, "H": 5.3, "O": 16.7, "N": 12.7, "Cl": 29.2}}, "structure": {"cell": {"a": 7.003, "b": 8.488, "c": 11.25, "alpha": 98.74, "beta": 104.86, "gamma": 104.88}, "sites": [["C", "2i", 0.0146, 0.1695, 0.4074], ["C", "2i", 0.0192, 0.304, 0.3349], ["C", "2i", 0.1393, 0.3231, 0.9317], ["C", "2i", 0.1584, 0.6156, 0.354], ["C", "2i", 0.1791, 0.4698, 0.411], ["C", "2i", 0.1807, 0.1855, 0.9749], ["C", "2i", 0.239, 0.4857, 0.0063], ["C", "2i", 0.2977, 0.7828, 0.4244], ["C", "2i", 0.3246, 0.2137, 0.0922], ["C", "2i", 0.3806, 0.5066, 0.1233], ["C", "2i", 0.4268, 0.3735, 0.1696], ["H", "2i", 0.0447, 0.261, 0.2452], ["H", "2i", 0.103, 0.0632, 0.6043], ["H", "2i", 0.0844, 0.8294, 0.2354], ["H", "2i", 0.1087, 0.0603, 0.915], ["H", "2i", 0.1381, 0.6853, 0.6922], ["H", "2i", 0.1691, 0.4942, 0.5072], ["H", "2i", 0.2084, 0.5919, 0.9723], ["H", "2i", 0.3358, 0.4602, 0.4229], ["H", "2i", 0.4605, 0.6061, 0.739], ["H", "2i", 0.4671, 0.098, 0.4344], ["O", "2i", 0.1044, 0.9803, 0.6603], ["O", "2i", 0.1098, 0.1983, 0.5205], ["O", "2i", 0.2902, 0.9127, 0.3878], ["O", "2i", 0.4338, 0.7853, 0.531], ["N", "2i", -0.0001, 0.709, 0.1877], ["N", "2i", 0.0232, 0.586, 0.243], ["Cl", "2i", 0.3848, 0.044, 0.1424], ["Cl", "2i", 0.4885, 0.2926, 0.7851]], "relaxed_in": "r²SCAN+rVV10", "starting_structure": "a measured one from the Crystallography Open Database"}, "ground_state": {"method": "r²SCAN+rVV10", "program": "our DFT code", "energy_above_hull_meV_per_atom": 280, "magnetic_order": "none"}, "notes_on_the_results": {"notes": ["The remaining notes are on the crystal's structure and ground state.", "Its volume ends 8% smaller than in the measured structure from which it began. The calculation leaves out thermal and zero-point expansion."]}, "run_times": {"this_property": ["Our DFT code, r²SCAN+rVV10 single point with Bader charges (58 atoms, 72 k-points): 22 s on 16 vCPUs (AMD EPYC)."]}}